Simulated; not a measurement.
{"formula": "Sb2S3", "space_group": "P2_1/m", "property": "Seebeck coefficient against doping and temperature", "of": {"carriers": "holes"}, "method": {"name": "Boltzmann equation at a constant relaxation time, on HSE06's bands with spin–orbit coupling, as our own script fitted them to its levels and r²SCAN's", "program": "The DFT code and BoltzTraP2 26.3.1"}, "notes": ["BoltzTraP2 interpolated the bands from 620 k-points that symmetry leaves distinct, and misses further points near the edges by about 7 meV.", "Each mass is that of one parabolic band with as many holes and the same conductivity or Seebeck coefficient.", "The values without an axis are for grains of all orientations side by side. In so low a symmetry the axes are the conductivity's principal ones, which are found anew at each doping and temperature.", "While one sign of carrier conducts, the coefficient depends on how the relaxation time changes with energy, and not on its length. The second set of values has scattering in proportion to the density of states, which in doped crystals missed measurements by more, nearly always falling short, and sometimes had the wrong sign.", "The highest power factor is sought among the dopings of 10¹⁷ to 10²¹ per cm³ that give the coefficient the carriers' own sign, and leave the Fermi level within 0.5 eV of the gap.", "Doping only moves the Fermi level in the static crystal's bands, which is crude at 10²¹ per cm³. Phonon drag and polarons are left out, and whether the crystal can be so doped or so heated isn't calculated.", "The remaining notes are on the crystal's structure and ground state.", "Without spin–orbit coupling, a narrow gap in r²SCAN+rVV10 of a compound of Sb, Te, Hg or Tl can be too wide as well as too narrow."], "caution": "Some of these results are doubtful; see the notes after them.", "values": {"net_doping_per_cm3": [1e+18, 1e+19, 1e+20, 1e+21], "seebeck_coefficient_microvolt_per_K": {"300 K": [499, 304, 136, 43], "600 K": [608, 411, 224, 87], "900 K": [675, 479, 286, 124]}, "seebeck_coefficient_with_scattering_by_density_of_states_microvolt_per_K": {"300 K": [429, 236, 73, -3], "600 K": [528, 331, 146, 14], "900 K": [590, 394, 201, 42]}, "seebeck_coefficient_by_axis_microvolt_per_K": {"best conducting": {"300 K": [496, 301, 128, 28], "600 K": [594, 396, 208, 69], "900 K": [656, 460, 267, 108]}, "second": {"300 K": [507, 314, 164, 65], "600 K": [652, 455, 269, 111], "900 K": [716, 519, 324, 145]}, "third": {"300 K": [511, 317, 154, 58], "600 K": [632, 435, 248, 115], "900 K": [706, 511, 319, 157]}}, "conductivity_over_relaxation_time_1e18_per_ohm_m_s": {"300 K": [0.077, 0.76, 6.8, 42], "600 K": [0.06, 0.6, 5.6, 38], "900 K": [0.047, 0.46, 4.5, 33]}, "conductivity_over_relaxation_time_by_axis_1e18_per_ohm_m_s": {"best conducting": {"300 K": [0.18, 1.8, 16, 74], "600 K": [0.13, 1.3, 12, 67], "900 K": [0.094, 0.94, 8.8, 57]}, "second": {"300 K": [0.04, 0.39, 3.7, 44], "600 K": [0.039, 0.39, 3.9, 40], "900 K": [0.037, 0.37, 3.7, 34]}, "third": {"300 K": [0.01, 0.1, 0.97, 7.5], "600 K": [0.0094, 0.093, 0.91, 7.6], "900 K": [0.0083, 0.083, 0.81, 7.1]}}, "undoped_seebeck_coefficient_microvolt_per_K": {"900 K": -103}, "undoped_seebeck_coefficient_with_scattering_by_density_of_states_microvolt_per_K": {"900 K": -202}, "undoped_seebeck_coefficient_by_axis_microvolt_per_K": {"best conducting": {"900 K": -25}, "second": {"900 K": -158}, "third": {"900 K": -413}}, "undoped_conductivity_over_relaxation_time_1e18_per_ohm_m_s": {"900 K": 0.0024}, "undoped_conductivity_over_relaxation_time_by_axis_1e18_per_ohm_m_s": {"best conducting": {"900 K": 0.0043}, "second": {"900 K": 0.002}, "third": {"900 K": 0.00073}}, "undoped_carriers_of_each_sign_per_cm3": {"900 K": 2.2e+16}, "fermi_level_below_the_valence_band_top_eV": {"300 K": [-0.08, -0.02, 0.06, 0.23], "600 K": [-0.24, -0.12, 0.02, 0.21], "900 K": [-0.42, -0.24, -0.05, 0.18]}, "conductivity_mass_in_electron_masses": {"300 K": [0.37, 0.37, 0.41, 0.68], "600 K": [0.47, 0.47, 0.5, 0.74], "900 K": [0.6, 0.61, 0.63, 0.86]}, "seebeck_mass_in_electron_masses": {"300 K": [1.0, 1.0, 1.1, 1.4], "600 K": [1.2, 1.2, 1.3, 1.5], "900 K": [1.4, 1.4, 1.4, 1.6]}, "highest_power_factor_over_relaxation_time_1e10_W_per_m_K2_s": {"300 K": 13, "600 K": 33, "900 K": 53}, "doping_at_that_power_factor_per_cm3": {"300 K": 1e+20, "600 K": 3e+20, "900 K": 6e+20}, "seebeck_coefficient_at_that_power_factor_microvolt_per_K": {"300 K": 119, "600 K": 144, "900 K": 157}, "gap_of_these_bands_eV": 1.41}, "structure": {"cell": {"a": 7.884, "b": 3.828, "c": 8.368, "beta": 93.94}, "sites": [["Sb", "2e", 0.0416, 0.25, 0.199], ["Sb", "2e", 0.597, 0.25, 0.3232], ["S", "2e", 0.1519, 0.25, 0.6528], ["S", "2e", 0.6405, 0.25, 0.6173], ["S", "2e", 0.8145, 0.25, 0.975]], "relaxed_in": "r²SCAN+rVV10", "starting_structure": "a calculated one from the Alexandria database"}, "ground_state": {"method": "r²SCAN+rVV10", "program": "dft", "energy_above_hull_meV_per_atom": 56, "magnetic_order": "none"}, "notes_on_the_results": {"notes": ["The bands are r²SCAN's, corrected by a fit to HSE06's own levels at 57 k-points. Near the edges the fit misses a point that is left out of it by about 12 meV, on average.", "The bands have a gap of 1.41 eV, against a gap of 1.08 eV in r²SCAN with spin–orbit coupling.", "Within 0.3 eV of their top, the valence bands have maxima at a point near k = (0.12, 0, 0.08) (2 valleys) and at a point near k = (0, 0.38, 0.5) (2 valleys, 0.10 eV lower). Here k is in the reciprocal axes of the conventional cell. Near the valence band's top the fit misses one of HSE06's own levels by 45 meV, so a valley there may be only the fit's, and the holes' masses and coefficients may be well off. Valleys with a barrier of under 15 meV between them count as one.", "The undoped values hang on the gap, and the coefficient above all on the assumption that electrons and holes have the same relaxation time. At 900 K they hold only for a perfect crystal, since a real one's defects can outnumber so few carriers. At 300 and 600 K the gap is too wide for the sums to give them.", "The remaining notes are on the crystal's structure and ground state.", "The crystal lies 56 meV per atom above another structure of this formula, one from the Materials Project in space group Pnma, whose strongest bonds, judged by their lengths, form chains."], "on_the_method": {"known_error": "In our only tests with gaps over 1 eV in r²SCAN, on three oxides and TiCoSb, whose gaps reach 2.2 eV, it fell short of all 14 measured coefficients, typically by a third."}}, "run_times": {"this_property": ["r²SCAN single point, 2 runs (10 atoms): 5 s (36 k-points) and 9 s (150 k-points) on 4 vCPUs (AMD EPYC).", "r²SCAN single point with band energies (10 atoms, 36 k-points, bands at 102 k-points): 8 s on 16 vCPUs (AMD EPYC).", "r²SCAN single point with band energies, 4 runs (10 atoms, 36 k-points): from 6 s (bands at 35 k-points) to 20 s (bands at 69 k-points) on 4 vCPUs (AMD EPYC), summing to 48 s.", "r²SCAN+SOC single point with band energies, 9 runs (10 atoms, 36 k-points): from 13 s (bands at 48 k-points) to 32 s (bands at 130 k-points) on 16 vCPUs (AMD EPYC), summing to 2.9 min.", "Gaussian-process model of a hybrid's correction to the bands, 4 runs: 2 s each on 4 vCPUs (Intel Xeon), summing to 8 s.", "HSE06+SOC single point with band energies, 3 runs (10 atoms, 18 k-points, light settings): from 1.9 min to 2.1 min (both of those: bands at 15 k-points) on 16 vCPUs (AMD EPYC), summing to 6.1 min.", "BoltzTraP2, band interpolation and Boltzmann transport (10 atoms, 9 bands, 620 irreducible k-points): 23 s on 4 vCPUs (Intel Xeon).", "BoltzTraP2, band interpolation and search for valleys (10 atoms, 9 bands, 620 irreducible k-points): 19 s on 4 vCPUs (Intel Xeon).", "Together these used 2.5 vCPU-hours."]}}